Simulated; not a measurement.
{"material": "amorphous Sr₀.₇Sc₀.₃O₁.₁₅ on 4H-SiC", "family": "amorphous insulators on GaN and silicon carbide", "design": {"channel": "4H-SiC", "host": "Sr", "guest": "Sc", "share": 0.3, "nitrogen": 0}, "what": "one periodic stack of amorphous Sr₀.₇Sc₀.₃O₁.₁₅ and 4H-SiC(0001), with two interfaces", "formula": "Sc14Sr32C120H24O65Si120", "method": "Quenched from the melt with the learned potential PET-MAD, and partly relaxed in r²SCAN with the channel's inner planes held. The barriers use this stack's line-up, HSE06 edges for the channel, and dielectric-dependent PBE0 edges for the vibrating glass. The channel is two mirrored halves, whose backs are capped with hydrogen and face each other across a gap.", "check_against_measurements": {"summary": "Barriers for holes were compared with 18 photoemission values from three groups, mostly of simple oxides on GaN. A change of insulator within one group's values was 0.63 eV off, against 1.03 eV for predicting no change, but among the metal oxides alone it was hardly better than predicting no change. Barriers for electrons failed the same check (1.6 eV off, no better than no change), and oxynitrides, the interface's own dipole and the other properties are unchecked.", "properties": {"barrier for holes": {"bar": "missed, with an error in a change of 0.63 eV, where 0.5 was allowed and predicting no change gives 1.03", "least_change_taken_as_resolved": "0.65 eV"}}, "failed": {"barrier for electrons": "an error in a change of 1.63 eV, against a bar of 0.50 and 1.60 for predicting no change"}}, "known_limit": "Against 12 measured cases on GaN and SiC, ten of this method's conduction edges were within about 0.8 eV, as often high as low. MgO's was about 3 eV too low, and that of an oxide of Al and Ti 1.5 eV too high. So a change in the barrier for electrons between insulators was no better than predicting none.", "caveats": ["By our own rule, a cell is partly crystallised if its cations' strongest Bragg peak is over half a perfect crystal's. Glassy ones have 0.15 to 0.4 of it, and some lie between.", "The hybrid's gaps of these glasses can miss those of real films by about 2 eV either way. Silica's is 9.9 eV against a measured 8.9 (Afanas'ev and Stesmans, 2000), and MgO's barriers on GaN are 2.3 eV for holes and 0.1 for electrons, against a measured 1.2 and 2.8 (Supardan and colleagues, 2019)."], "quench_ps": 13.8, "partly_crystallised": false, "strongest_bragg_peak_of_the_cations": 0.247, "barriers_ev": {"electrons": 0.366, "holes": 1.301}, "r2scan_gap_at_one_k_point_ev": 1.108, "largest_force_left_ev_angstrom": 0.043, "structure_from_learned_potential": {"lattice_angstrom": [[9.228, 5.328, 0.0], [-9.228, 5.328, 0.0], [0.0, 0.0, 50.727]], "sites_fractional": [["Si", 0.9937, 0.4909, 0.5412], ["Si", 0.1613, 0.8285, 0.5431], ["Si", 0.9994, 0.9949, 0.5423], ["Si", 0.1618, 0.3287, 0.5412], ["Si", 0.3316, 0.6671, 0.5424], ["Si", 0.3361, 0.1728, 0.542], ["Si", 0.5004, 0.5029, 0.5323], ["Si", 0.6647, 0.8323, 0.5423], ["Si", 0.4949, 0.0019, 0.5425], ["Si", 0.6684, 0.3338, 0.5292], ["Si", 0.8205, 0.6499, 0.5409], ["Si", 0.8329, 0.1632, 0.5418], ["C", 0.1634, 0.6625, 0.5293], ["C", 0.3292, 0.0006, 0.5294], ["C", 0.1664, 0.1646, 0.5287], ["C", 0.3307, 0.4986, 0.5284], ["C", 0.4983, 0.8347, 0.5294], ["C", 0.5003, 0.3349, 0.5264], ["C", 0.6661, 0.6687, 0.5269], ["C", 0.8322, 0.9969, 0.529], ["C", 0.6646, 0.1641, 0.528], ["C", 0.8353, 0.4985, 0.5255], ["C", 0.9924, 0.8239, 0.5295], ["C", 0.9974, 0.3287, 0.5278], ["Si", 0.1665, 0.6665, 0.4917], ["Si", 0.3313, 0.999, 0.4917], ["Si", 0.1655, 0.1651, 0.4914], ["Si", 0.3321, 0.5003, 0.4902], ["Si", 0.4992, 0.8339, 0.4917], ["Si", 0.4987, 0.3327, 0.4887], ["Si", 0.6677, 0.6689, 0.4898], ["Si", 0.8337, 0.9997, 0.4915], ["Si", 0.6666, 0.1648, 0.4899], ["Si", 0.8358, 0.5015, 0.489], ["Si", 0.999, 0.832, 0.4917], ["Si", 0.9997, 0.332, 0.491], ["C", 0.1667, 0.5, 0.4783], ["C", 0.3333, 0.8333, 0.4783], ["C", 0.1667, 1.0, 0.4783], ["C", 0.3333, 0.3333, 0.4783], ["C", 0.5, 0.6667, 0.4783], ["C", 0.5, 0.1667, 0.4783], ["C", 0.6667, 0.5, 0.4783], ["C", 0.8333, 0.8333, 0.4783], ["C", 0.6667, 1.0, 0.4783], ["C", 0.8333, 0.3333, 0.4783], ["C", 0.0, 0.6667, 0.4783], ["C", 0.0, 0.1667, 0.4783], ["Si", 0.1667, 0.5, 0.441], ["Si", 0.3333, 0.8333, 0.441], ["Si", 0.1667, 1.0, 0.441], ["Si", 0.3333, 0.3333, 0.441], ["Si", 0.5, 0.6667, 0.441], ["Si", 0.5, 0.1667, 0.441], ["Si", 0.6667, 0.5, 0.441], ["Si", 0.8333, 0.8333, 0.441], ["Si", 0.6667, 1.0, 0.441], ["Si", 0.8333, 0.3333, 0.441], ["Si", 0.0, 0.6667, 0.441], ["Si", 0.0, 0.1667, 0.441], ["C", 0.1667, 0.6667, 0.4285], ["C", 0.3333, 0.0, 0.4285], ["C", 0.1667, 0.1667, 0.4285], ["C", 0.3333, 0.5, 0.4285], ["C", 0.5, 0.8333, 0.4285], ["C", 0.5, 0.3333, 0.4285], ["C", 0.6667, 0.6667, 0.4285], ["C", 0.8333, 0.0, 0.4285], ["C", 0.6667, 0.1667, 0.4285], ["C", 0.8333, 0.5, 0.4285], ["C", 0.0, 0.8333, 0.4285], ["C", 0.0, 0.3333, 0.4285], ["Si", 0.1667, 0.6667, 0.3913], ["Si", 0.3333, 0.0, 0.3913], ["Si", 0.1667, 0.1667, 0.3913], ["Si", 0.3333, 0.5, 0.3913], ["Si", 0.5, 0.8333, 0.3913], ["Si", 0.5, 0.3333, 0.3913], ["Si", 0.6667, 0.6667, 0.3913], ["Si", 0.8333, 0.0, 0.3913], ["Si", 0.6667, 0.1667, 0.3913], ["Si", 0.8333, 0.5, 0.3913], ["Si", 0.0, 0.8333, 0.3913], ["Si", 0.0, 0.3333, 0.3913], ["C", 1.0, 0.5, 0.379], ["C", 0.1667, 0.8333, 0.379], ["C", 0.0, 0.0, 0.379], ["C", 0.1667, 0.3333, 0.379], ["C", 0.3333, 0.6667, 0.379], ["C", 0.3333, 0.1667, 0.379], ["C", 0.5, 0.5, 0.379], ["C", 0.6667, 0.8333, 0.379], ["C", 0.5, 1.0, 0.379], ["C", 0.6667, 0.3333, 0.379], ["C", 0.8333, 0.6667, 0.379], ["C", 0.8333, 0.1667, 0.379], ["Si", 1.0, 0.5, 0.3417], ["Si", 0.1667, 0.8333, 0.3417], ["Si", 0.0, 0.0, 0.3417], ["Si", 0.1667, 0.3333, 0.3417], ["Si", 0.3333, 0.6667, 0.3417], ["Si", 0.3333, 0.1667, 0.3417], ["Si", 0.5, 0.5, 0.3417], ["Si", 0.6667, 0.8333, 0.3417], ["Si", 0.5, 1.0, 0.3417], ["Si", 0.6667, 0.3333, 0.3417], ["Si", 0.8333, 0.6667, 0.3417], ["Si", 0.8333, 0.1667, 0.3417], ["C", 0.1667, 0.6667, 0.3293], ["C", 0.3333, 0.0, 0.3293], ["C", 0.1667, 0.1667, 0.3293], ["C", 0.3333, 0.5, 0.3293], ["C", 0.5, 0.8333, 0.3293], ["C", 0.5, 0.3333, 0.3293], ["C", 0.6667, 0.6667, 0.3293], ["C", 0.8333, 0.0, 0.3293], ["C", 0.6667, 0.1667, 0.3293], ["C", 0.8333, 0.5, 0.3293], ["C", 0.0, 0.8333, 0.3293], ["C", 0.0, 0.3333, 0.3293], ["H", 0.1667, 0.6667, 0.3082], ["H", 0.3333, 0.0, 0.3082], ["H", 0.1667, 0.1667, 0.3082], ["H", 0.3333, 0.5, 0.3082], ["H", 0.5, 0.8333, 0.3082], ["H", 0.5, 0.3333, 0.3082], ["H", 0.6667, 0.6667, 0.3082], ["H", 0.8333, 0.0, 0.3082], ["H", 0.6667, 0.1667, 0.3082], ["H", 0.8333, 0.5, 0.3082], ["H", 0.0, 0.8333, 0.3082], ["H", 0.0, 0.3333, 0.3082], ["Si", 0.9999, 0.5011, 0.9984], ["Si", 0.1731, 0.8411, 0.9995], ["Si", 0.0019, 0.0034, 0.0002], ["Si", 0.1709, 0.3312, 0.0007], ["Si", 0.3288, 0.6638, 0.9982], ["Si", 0.3384, 0.1697, 0.9988], ["Si", 0.5025, 0.5038, 0.9996], ["Si", 0.6649, 0.8362, 0.9979], ["Si", 0.502, 0.0049, 0.9987], ["Si", 0.6691, 0.338, 0.9991], ["Si", 0.8349, 0.6691, 0.999], ["Si", 0.8335, 0.1673, 0.0087], ["C", 0.1654, 0.6674, 0.0117], ["C", 0.3391, 0.0056, 0.0125], ["C", 0.1697, 0.1656, 0.0129], ["C", 0.3347, 0.5013, 0.0123], ["C", 0.4984, 0.8348, 0.0109], ["C", 0.5031, 0.3367, 0.012], ["C", 0.6689, 0.6716, 0.0116], ["C", 0.8326, 0.9991, 0.0128], ["C", 0.6673, 0.1706, 0.0125], ["C", 0.8347, 0.5021, 0.0118], ["C", 0.0009, 0.8357, 0.0118], ["C", 0.0025, 0.3352, 0.0126], ["Si", 0.1664, 0.667, 0.0489], ["Si", 0.3342, 0.0007, 0.0494], ["Si", 0.168, 0.1662, 0.0497], ["Si", 0.3341, 0.5006, 0.0494], ["Si", 0.4988, 0.8328, 0.0487], ["Si", 0.5004, 0.3341, 0.0493], ["Si", 0.6668, 0.6675, 0.0491], ["Si", 0.833, 0.9985, 0.0505], ["Si", 0.6655, 0.1674, 0.0504], ["Si", 0.8336, 0.5011, 0.0492], ["Si", 0.0003, 0.8335, 0.0492], ["Si", 0.0014, 0.3349, 0.0504], ["C", 0.1667, 0.5, 0.0619], ["C", 0.3333, 0.8333, 0.0619], ["C", 0.1667, 1.0, 0.0619], ["C", 0.3333, 0.3333, 0.0619], ["C", 0.5, 0.6667, 0.0619], ["C", 0.5, 0.1667, 0.0619], ["C", 0.6667, 0.5, 0.0619], ["C", 0.8333, 0.8333, 0.0619], ["C", 0.6667, 1.0, 0.0619], ["C", 0.8333, 0.3333, 0.0619], ["C", 0.0, 0.6667, 0.0619], ["C", 0.0, 0.1667, 0.0619], ["Si", 0.1667, 0.5, 0.0993], ["Si", 0.3333, 0.8333, 0.0993], ["Si", 0.1667, 1.0, 0.0993], ["Si", 0.3333, 0.3333, 0.0993], ["Si", 0.5, 0.6667, 0.0993], ["Si", 0.5, 0.1667, 0.0993], ["Si", 0.6667, 0.5, 0.0993], ["Si", 0.8333, 0.8333, 0.0993], ["Si", 0.6667, 1.0, 0.0993], ["Si", 0.8333, 0.3333, 0.0993], ["Si", 0.0, 0.6667, 0.0993], ["Si", 0.0, 0.1667, 0.0993], ["C", 0.1667, 0.6667, 0.1117], ["C", 0.3333, 0.0, 0.1117], ["C", 0.1667, 0.1667, 0.1117], ["C", 0.3333, 0.5, 0.1117], ["C", 0.5, 0.8333, 0.1117], ["C", 0.5, 0.3333, 0.1117], ["C", 0.6667, 0.6667, 0.1117], ["C", 0.8333, 0.0, 0.1117], ["C", 0.6667, 0.1667, 0.1117], ["C", 0.8333, 0.5, 0.1117], ["C", 0.0, 0.8333, 0.1117], ["C", 0.0, 0.3333, 0.1117], ["Si", 0.1667, 0.6667, 0.1489], ["Si", 0.3333, 0.0, 0.1489], ["Si", 0.1667, 0.1667, 0.1489], ["Si", 0.3333, 0.5, 0.1489], ["Si", 0.5, 0.8333, 0.1489], ["Si", 0.5, 0.3333, 0.1489], ["Si", 0.6667, 0.6667, 0.1489], ["Si", 0.8333, 0.0, 0.1489], ["Si", 0.6667, 0.1667, 0.1489], ["Si", 0.8333, 0.5, 0.1489], ["Si", 0.0, 0.8333, 0.1489], ["Si", 0.0, 0.3333, 0.1489], ["C", 1.0, 0.5, 0.1612], ["C", 0.1667, 0.8333, 0.1612], ["C", 0.0, 0.0, 0.1612], ["C", 0.1667, 0.3333, 0.1612], ["C", 0.3333, 0.6667, 0.1612], ["C", 0.3333, 0.1667, 0.1612], ["C", 0.5, 0.5, 0.1612], ["C", 0.6667, 0.8333, 0.1612], ["C", 0.5, 1.0, 0.1612], ["C", 0.6667, 0.3333, 0.1612], ["C", 0.8333, 0.6667, 0.1612], ["C", 0.8333, 0.1667, 0.1612], ["Si", 1.0, 0.5, 0.1985], ["Si", 0.1667, 0.8333, 0.1985], ["Si", 0.0, 0.0, 0.1985], ["Si", 0.1667, 0.3333, 0.1985], ["Si", 0.3333, 0.6667, 0.1985], ["Si", 0.3333, 0.1667, 0.1985], ["Si", 0.5, 0.5, 0.1985], ["Si", 0.6667, 0.8333, 0.1985], ["Si", 0.5, 1.0, 0.1985], ["Si", 0.6667, 0.3333, 0.1985], ["Si", 0.8333, 0.6667, 0.1985], ["Si", 0.8333, 0.1667, 0.1985], ["C", 0.1667, 0.6667, 0.211], ["C", 0.3333, 0.0, 0.211], ["C", 0.1667, 0.1667, 0.211], ["C", 0.3333, 0.5, 0.211], ["C", 0.5, 0.8333, 0.211], ["C", 0.5, 0.3333, 0.211], ["C", 0.6667, 0.6667, 0.211], ["C", 0.8333, 0.0, 0.211], ["C", 0.6667, 0.1667, 0.211], ["C", 0.8333, 0.5, 0.211], ["C", 0.0, 0.8333, 0.211], ["C", 0.0, 0.3333, 0.211], ["H", 0.1667, 0.6667, 0.2321], ["H", 0.3333, 0.0, 0.2321], ["H", 0.1667, 0.1667, 0.2321], ["H", 0.3333, 0.5, 0.2321], ["H", 0.5, 0.8333, 0.2321], ["H", 0.5, 0.3333, 0.2321], ["H", 0.6667, 0.6667, 0.2321], ["H", 0.8333, 0.0, 0.2321], ["H", 0.6667, 0.1667, 0.2321], ["H", 0.8333, 0.5, 0.2321], ["H", 0.0, 0.8333, 0.2321], ["H", 0.0, 0.3333, 0.2321], ["Sc", 0.3755, 0.7764, 0.7347], ["O", 0.7682, 0.589, 0.5703], ["Sr", 0.9907, 0.3624, 0.8263], ["O", 0.1597, 0.8254, 0.5749], ["O", 0.5368, 0.4972, 0.8622], ["Sc", 0.8473, 0.7458, 0.7154], ["Sr", 0.8693, 0.4676, 0.8928], ["O", 0.1869, 0.8617, 0.9684], ["O", 0.0885, 0.9459, 0.9192], ["O", 0.9069, 0.5157, 0.8016], ["O", 0.668, 0.3361, 0.9666], ["O", 0.3496, 0.4464, 0.6844], ["Sr", 0.664, 0.0842, 0.8756], ["O", 0.5161, 0.3244, 0.9184], ["O", 0.188, 0.4312, 0.7977], ["Sr", 0.056, 0.6916, 0.9391], ["Sr", 0.6935, 0.2868, 0.589], ["O", 0.3085, 0.9575, 0.6415], ["O", 0.1321, 0.6657, 0.8941], ["O", 0.6542, 0.6511, 0.6376], ["O", 0.3152, 0.1717, 0.8629], ["O", 0.3945, 0.8631, 0.6991], ["Sr", 0.8384, 0.8413, 0.9351], ["Sr", 0.8464, 0.4007, 0.6575], ["O", 0.455, 0.1723, 0.6871], ["Sr", 0.5082, 0.8557, 0.6038], ["O", 0.9535, 0.6432, 0.6378], ["Sr", 0.8633, 0.0734, 0.732], ["O", 0.457, 0.0134, 0.9069], ["O", 0.3014, 0.6026, 0.6341], ["O", 0.1821, 0.4124, 0.857], ["Sc", 0.5544, 0.1693, 0.935], ["Sr", 0.9901, 0.7458, 0.7751], ["Sr", 0.8467, 0.0646, 0.6655], ["O", 0.9637, 0.9426, 0.6399], ["Sc", 0.643, 0.673, 0.8837], ["O", 0.0156, 0.8072, 0.6907], ["Sr", 0.1782, 0.7382, 0.6702], ["O", 0.4989, 0.669, 0.9094], ["O", 0.0653, 0.1888, 0.6982], ["Sc", 0.1645, 0.109, 0.9441], ["O", 0.5062, 0.0269, 0.5739], ["Sc", 0.1935, 0.4127, 0.6526], ["O", 0.1125, 0.2314, 0.9208], ["O", 0.6074, 0.2529, 0.7379], ["Sc", 0.5051, 0.3107, 0.8776], ["O", 0.7673, 0.5745, 0.7445], ["O", 0.6748, 0.8548, 0.9662], ["Sc", 0.8519, 0.7322, 0.6592], ["Sc", 0.7891, 0.897, 0.8402], ["Sc", 0.6519, 0.4879, 0.9446], ["O", 0.5245, 0.0328, 0.9671], ["Sr", 0.0952, 0.1808, 0.8757], ["O", 0.8866, 0.8716, 0.7467], ["Sr", 0.5182, 0.7275, 0.6702], ["O", 0.0208, 0.3558, 0.7417], ["O", 0.0075, 0.9938, 0.5741], ["O", 0.6139, 0.2568, 0.6335], ["O", 0.3732, 0.2197, 0.5726], ["Sc", 0.5049, 0.0748, 0.6554], ["O", 0.9887, 0.3104, 0.6383], ["Sr", 0.3846, 0.4737, 0.5962], ["Sr", 0.2206, 0.9254, 0.8853], ["Sr", 0.3212, 0.4653, 0.9367], ["O", 0.991, 0.0134, 0.9682], ["Sr", 0.5265, 0.3985, 0.7161], ["O", 0.8304, 0.6608, 0.9665], ["Sr", 0.1175, 0.6212, 0.6036], ["O", 0.1674, 0.3388, 0.5726], ["O", 0.7572, 0.8255, 0.6909], ["O", 0.1614, 0.3155, 0.9695], ["Sr", 0.2279, 0.0341, 0.6043], ["O", 0.09, 0.485, 0.6861], ["O", 0.3307, 0.5646, 0.7388], ["O", 0.9916, 0.4814, 0.9667], ["O", 0.1935, 0.7141, 0.7572], ["O", 0.742, 0.1763, 0.696], ["Sr", 0.7568, 0.5745, 0.8313], ["O", 0.8407, 0.7915, 0.866], ["Sr", 0.8603, 0.4235, 0.7194], ["O", 0.7613, 0.6059, 0.9129], ["Sr", 0.931, 0.2449, 0.9486], ["O", 0.3333, 0.658, 0.5742], ["Sr", 0.516, 0.4006, 0.6533], ["O", 0.3193, 0.6508, 0.9664], ["O", 0.265, 0.2947, 0.6313], ["Sr", 0.3256, 0.644, 0.8731], ["Sr", 0.4749, 0.8366, 0.9385], ["O", 0.8189, 0.1608, 0.5732], ["O", 0.3433, 0.1755, 0.9667], ["O", 0.9568, 0.4687, 0.572], ["O", 0.5112, 0.5087, 0.9673], ["Sc", 0.1626, 0.5112, 0.7655], ["Sr", 0.3499, 0.3889, 0.8244], ["O", 0.6617, 0.8126, 0.5739], ["Sr", 0.1744, 0.0642, 0.6749], ["O", 0.5967, 0.8183, 0.8593], ["Sc", 0.5557, 0.0855, 0.7148], ["O", 0.8751, 0.11, 0.8481], ["Sr", 0.65, 0.707, 0.7718], ["O", 0.5651, 0.4842, 0.7979], ["O", 0.7387, 0.5335, 0.6864], ["O", 0.8122, 0.802, 0.808], ["O", 0.574, 0.9376, 0.7425], ["Sc", 0.1714, 0.397, 0.7099], ["O", 0.7519, 0.2325, 0.9174], ["Sr", 0.9986, 0.1716, 0.6032], ["Sr", 0.6801, 0.3713, 0.7786], ["Sr", 0.8328, 0.7744, 0.6012], ["O", 0.6017, 0.9597, 0.6465], ["O", 0.6861, 0.3235, 0.8616]]}, "structure_after_r2scan": {"lattice_angstrom": [[9.228, 5.328, 0.0], [-9.228, 5.328, 0.0], [0.0, 0.0, 50.727]], "sites_fractional": [["Si", 0.9946, 0.4908, 0.5412], ["Si", 0.1619, 0.8271, 0.5431], ["Si", 0.0006, 0.9938, 0.5421], ["Si", 0.1634, 0.3295, 0.541], ["Si", 0.3339, 0.6668, 0.5422], ["Si", 0.3355, 0.1711, 0.5419], ["Si", 0.5015, 0.5021, 0.5317], ["Si", 0.6659, 0.8323, 0.5423], ["Si", 0.4953, 0.0018, 0.5424], ["Si", 0.6688, 0.3339, 0.5302], ["Si", 0.8206, 0.6494, 0.5408], ["Si", 0.8336, 0.1629, 0.5413], ["C", 0.1647, 0.6619, 0.5294], ["C", 0.3292, 0.9994, 0.5293], ["C", 0.1666, 0.1643, 0.5287], ["C", 0.3322, 0.4984, 0.5281], ["C", 0.4997, 0.835, 0.5294], ["C", 0.5003, 0.3335, 0.5261], ["C", 0.6665, 0.6684, 0.5268], ["C", 0.8335, 0.9967, 0.5289], ["C", 0.6651, 0.1644, 0.5279], ["C", 0.8354, 0.4979, 0.5257], ["C", 0.9933, 0.8233, 0.5295], ["C", 0.9984, 0.3289, 0.5278], ["Si", 0.1667, 0.6663, 0.4918], ["Si", 0.331, 0.9986, 0.4918], ["Si", 0.1654, 0.1648, 0.4915], ["Si", 0.3324, 0.5002, 0.4901], ["Si", 0.4993, 0.834, 0.4918], ["Si", 0.4988, 0.3323, 0.4885], ["Si", 0.6677, 0.6689, 0.4897], ["Si", 0.8339, 0.9997, 0.4916], ["Si", 0.6669, 0.1652, 0.4899], ["Si", 0.8357, 0.5011, 0.4892], ["Si", 0.9989, 0.8314, 0.4918], ["Si", 0.9999, 0.3319, 0.4911], ["C", 0.1667, 0.5, 0.4783], ["C", 0.3333, 0.8333, 0.4783], ["C", 0.1667, 1.0, 0.4783], ["C", 0.3333, 0.3333, 0.4783], ["C", 0.5, 0.6667, 0.4783], ["C", 0.5, 0.1667, 0.4783], ["C", 0.6667, 0.5, 0.4783], ["C", 0.8333, 0.8333, 0.4783], ["C", 0.6667, 1.0, 0.4783], ["C", 0.8333, 0.3333, 0.4783], ["C", 0.0, 0.6667, 0.4783], ["C", 0.0, 0.1667, 0.4783], ["Si", 0.1667, 0.5, 0.441], ["Si", 0.3333, 0.8333, 0.441], ["Si", 0.1667, 1.0, 0.441], ["Si", 0.3333, 0.3333, 0.441], ["Si", 0.5, 0.6667, 0.441], ["Si", 0.5, 0.1667, 0.441], ["Si", 0.6667, 0.5, 0.441], ["Si", 0.8333, 0.8333, 0.441], ["Si", 0.6667, 1.0, 0.441], ["Si", 0.8333, 0.3333, 0.441], ["Si", 0.0, 0.6667, 0.441], ["Si", 0.0, 0.1667, 0.441], ["C", 0.1667, 0.6667, 0.4285], ["C", 0.3333, 0.0, 0.4285], ["C", 0.1667, 0.1667, 0.4285], ["C", 0.3333, 0.5, 0.4285], ["C", 0.5, 0.8333, 0.4285], ["C", 0.5, 0.3333, 0.4285], ["C", 0.6667, 0.6667, 0.4285], ["C", 0.8333, 0.0, 0.4285], ["C", 0.6667, 0.1667, 0.4285], ["C", 0.8333, 0.5, 0.4285], ["C", 0.0, 0.8333, 0.4285], ["C", 0.0, 0.3333, 0.4285], ["Si", 0.1667, 0.6667, 0.3913], ["Si", 0.3333, 0.0, 0.3913], ["Si", 0.1667, 0.1667, 0.3913], ["Si", 0.3333, 0.5, 0.3913], ["Si", 0.5, 0.8333, 0.3913], ["Si", 0.5, 0.3333, 0.3913], ["Si", 0.6667, 0.6667, 0.3913], ["Si", 0.8333, 0.0, 0.3913], ["Si", 0.6667, 0.1667, 0.3913], ["Si", 0.8333, 0.5, 0.3913], ["Si", 0.0, 0.8333, 0.3913], ["Si", 0.0, 0.3333, 0.3913], ["C", 1.0, 0.5, 0.379], ["C", 0.1667, 0.8333, 0.379], ["C", 0.0, 0.0, 0.379], ["C", 0.1667, 0.3333, 0.379], ["C", 0.3333, 0.6667, 0.379], ["C", 0.3333, 0.1667, 0.379], ["C", 0.5, 0.5, 0.379], ["C", 0.6667, 0.8333, 0.379], ["C", 0.5, 1.0, 0.379], ["C", 0.6667, 0.3333, 0.379], ["C", 0.8333, 0.6667, 0.379], ["C", 0.8333, 0.1667, 0.379], ["Si", 1.0, 0.5, 0.3417], ["Si", 0.1667, 0.8333, 0.3417], ["Si", 0.0, 0.0, 0.3417], ["Si", 0.1667, 0.3333, 0.3417], ["Si", 0.3333, 0.6667, 0.3417], ["Si", 0.3333, 0.1667, 0.3417], ["Si", 0.5, 0.5, 0.3417], ["Si", 0.6667, 0.8333, 0.3417], ["Si", 0.5, 1.0, 0.3417], ["Si", 0.6667, 0.3333, 0.3417], ["Si", 0.8333, 0.6667, 0.3417], ["Si", 0.8333, 0.1667, 0.3417], ["C", 0.1667, 0.6667, 0.3293], ["C", 0.3333, 0.0, 0.3293], ["C", 0.1667, 0.1667, 0.3293], ["C", 0.3333, 0.5, 0.3293], ["C", 0.5, 0.8333, 0.3293], ["C", 0.5, 0.3333, 0.3293], ["C", 0.6667, 0.6667, 0.3293], ["C", 0.8333, 0.0, 0.3293], ["C", 0.6667, 0.1667, 0.3293], ["C", 0.8333, 0.5, 0.3293], ["C", 0.0, 0.8333, 0.3293], ["C", 0.0, 0.3333, 0.3293], ["H", 0.1667, 0.6667, 0.3082], ["H", 0.3333, 0.0, 0.3082], ["H", 0.1667, 0.1667, 0.3082], ["H", 0.3333, 0.5, 0.3082], ["H", 0.5, 0.8333, 0.3082], ["H", 0.5, 0.3333, 0.3082], ["H", 0.6667, 0.6667, 0.3082], ["H", 0.8333, 0.0, 0.3082], ["H", 0.6667, 0.1667, 0.3082], ["H", 0.8333, 0.5, 0.3082], ["H", 0.0, 0.8333, 0.3082], ["H", 0.0, 0.3333, 0.3082], ["Si", 0.9992, 0.5005, 0.9986], ["Si", 0.1725, 0.84, 0.9995], ["Si", 0.0016, 0.0025, 0.0005], ["Si", 0.1705, 0.33, 0.0009], ["Si", 0.3283, 0.6632, 0.9983], ["Si", 0.3375, 0.1683, 0.999], ["Si", 0.5019, 0.5029, 0.9998], ["Si", 0.6648, 0.8358, 0.9982], ["Si", 0.5012, 0.0034, 0.9992], ["Si", 0.6685, 0.3378, 0.9994], ["Si", 0.8343, 0.6683, 0.9992], ["Si", 0.833, 0.1667, 0.0094], ["C", 0.1652, 0.6668, 0.0117], ["C", 0.3382, 0.0043, 0.0127], ["C", 0.1693, 0.1648, 0.013], ["C", 0.3342, 0.5006, 0.0122], ["C", 0.498, 0.8337, 0.011], ["C", 0.5021, 0.3357, 0.0121], ["C", 0.6684, 0.6708, 0.0117], ["C", 0.8324, 0.9991, 0.0129], ["C", 0.6671, 0.17, 0.0126], ["C", 0.8343, 0.5016, 0.012], ["C", 0.0005, 0.8349, 0.0119], ["C", 0.0021, 0.3344, 0.0125], ["Si", 0.1662, 0.667, 0.0489], ["Si", 0.3339, 0.0004, 0.0493], ["Si", 0.1681, 0.1659, 0.0496], ["Si", 0.3341, 0.5003, 0.0493], ["Si", 0.4984, 0.8324, 0.0487], ["Si", 0.5002, 0.3339, 0.0492], ["Si", 0.6666, 0.6673, 0.049], ["Si", 0.8329, 0.9984, 0.0506], ["Si", 0.6654, 0.1673, 0.0505], ["Si", 0.8335, 0.5011, 0.0491], ["Si", 0.0004, 0.8333, 0.0491], ["Si", 0.0012, 0.3346, 0.0505], ["C", 0.1667, 0.5, 0.0619], ["C", 0.3333, 0.8333, 0.0619], ["C", 0.1667, 1.0, 0.0619], ["C", 0.3333, 0.3333, 0.0619], ["C", 0.5, 0.6667, 0.0619], ["C", 0.5, 0.1667, 0.0619], ["C", 0.6667, 0.5, 0.0619], ["C", 0.8333, 0.8333, 0.0619], ["C", 0.6667, 1.0, 0.0619], ["C", 0.8333, 0.3333, 0.0619], ["C", 0.0, 0.6667, 0.0619], ["C", 0.0, 0.1667, 0.0619], ["Si", 0.1667, 0.5, 0.0993], ["Si", 0.3333, 0.8333, 0.0993], ["Si", 0.1667, 1.0, 0.0993], ["Si", 0.3333, 0.3333, 0.0993], ["Si", 0.5, 0.6667, 0.0993], ["Si", 0.5, 0.1667, 0.0993], ["Si", 0.6667, 0.5, 0.0993], ["Si", 0.8333, 0.8333, 0.0993], ["Si", 0.6667, 1.0, 0.0993], ["Si", 0.8333, 0.3333, 0.0993], ["Si", 0.0, 0.6667, 0.0993], ["Si", 0.0, 0.1667, 0.0993], ["C", 0.1667, 0.6667, 0.1117], ["C", 0.3333, 0.0, 0.1117], ["C", 0.1667, 0.1667, 0.1117], ["C", 0.3333, 0.5, 0.1117], ["C", 0.5, 0.8333, 0.1117], ["C", 0.5, 0.3333, 0.1117], ["C", 0.6667, 0.6667, 0.1117], ["C", 0.8333, 0.0, 0.1117], ["C", 0.6667, 0.1667, 0.1117], ["C", 0.8333, 0.5, 0.1117], ["C", 0.0, 0.8333, 0.1117], ["C", 0.0, 0.3333, 0.1117], ["Si", 0.1667, 0.6667, 0.1489], ["Si", 0.3333, 0.0, 0.1489], ["Si", 0.1667, 0.1667, 0.1489], ["Si", 0.3333, 0.5, 0.1489], ["Si", 0.5, 0.8333, 0.1489], ["Si", 0.5, 0.3333, 0.1489], ["Si", 0.6667, 0.6667, 0.1489], ["Si", 0.8333, 0.0, 0.1489], ["Si", 0.6667, 0.1667, 0.1489], ["Si", 0.8333, 0.5, 0.1489], ["Si", 0.0, 0.8333, 0.1489], ["Si", 0.0, 0.3333, 0.1489], ["C", 1.0, 0.5, 0.1612], ["C", 0.1667, 0.8333, 0.1612], ["C", 0.0, 0.0, 0.1612], ["C", 0.1667, 0.3333, 0.1612], ["C", 0.3333, 0.6667, 0.1612], ["C", 0.3333, 0.1667, 0.1612], ["C", 0.5, 0.5, 0.1612], ["C", 0.6667, 0.8333, 0.1612], ["C", 0.5, 1.0, 0.1612], ["C", 0.6667, 0.3333, 0.1612], ["C", 0.8333, 0.6667, 0.1612], ["C", 0.8333, 0.1667, 0.1612], ["Si", 1.0, 0.5, 0.1985], ["Si", 0.1667, 0.8333, 0.1985], ["Si", 0.0, 0.0, 0.1985], ["Si", 0.1667, 0.3333, 0.1985], ["Si", 0.3333, 0.6667, 0.1985], ["Si", 0.3333, 0.1667, 0.1985], ["Si", 0.5, 0.5, 0.1985], ["Si", 0.6667, 0.8333, 0.1985], ["Si", 0.5, 1.0, 0.1985], ["Si", 0.6667, 0.3333, 0.1985], ["Si", 0.8333, 0.6667, 0.1985], ["Si", 0.8333, 0.1667, 0.1985], ["C", 0.1667, 0.6667, 0.211], ["C", 0.3333, 0.0, 0.211], ["C", 0.1667, 0.1667, 0.211], ["C", 0.3333, 0.5, 0.211], ["C", 0.5, 0.8333, 0.211], ["C", 0.5, 0.3333, 0.211], ["C", 0.6667, 0.6667, 0.211], ["C", 0.8333, 0.0, 0.211], ["C", 0.6667, 0.1667, 0.211], ["C", 0.8333, 0.5, 0.211], ["C", 0.0, 0.8333, 0.211], ["C", 0.0, 0.3333, 0.211], ["H", 0.1667, 0.6667, 0.2321], ["H", 0.3333, 0.0, 0.2321], ["H", 0.1667, 0.1667, 0.2321], ["H", 0.3333, 0.5, 0.2321], ["H", 0.5, 0.8333, 0.2321], ["H", 0.5, 0.3333, 0.2321], ["H", 0.6667, 0.6667, 0.2321], ["H", 0.8333, 0.0, 0.2321], ["H", 0.6667, 0.1667, 0.2321], ["H", 0.8333, 0.5, 0.2321], ["H", 0.0, 0.8333, 0.2321], ["H", 0.0, 0.3333, 0.2321], ["Sc", 0.3913, 0.7301, 0.7328], ["O", 0.7665, 0.5889, 0.5703], ["Sr", 0.9942, 0.3515, 0.8268], ["O", 0.1611, 0.8217, 0.5749], ["O", 0.5368, 0.495, 0.863], ["Sc", 0.8636, 0.6997, 0.7145], ["Sr", 0.869, 0.4633, 0.8935], ["O", 0.1869, 0.8598, 0.9684], ["O", 0.0876, 0.9474, 0.9195], ["O", 0.9032, 0.5023, 0.804], ["O", 0.6672, 0.3363, 0.9669], ["O", 0.3705, 0.4103, 0.6833], ["Sr", 0.659, 0.0842, 0.8769], ["O", 0.5111, 0.3234, 0.9194], ["O", 0.186, 0.3938, 0.7984], ["Sr", 0.0544, 0.6892, 0.9397], ["Sr", 0.6994, 0.2852, 0.5896], ["O", 0.3377, 0.9212, 0.638], ["O", 0.134, 0.6611, 0.8949], ["O", 0.6778, 0.6162, 0.6374], ["O", 0.315, 0.1678, 0.8633], ["O", 0.4172, 0.8259, 0.698], ["Sr", 0.8376, 0.8395, 0.9354], ["Sr", 0.866, 0.3607, 0.6591], ["O", 0.4752, 0.1293, 0.6877], ["Sr", 0.5075, 0.8567, 0.6033], ["O", 0.9744, 0.5983, 0.6398], ["Sr", 0.8909, 0.0344, 0.732], ["O", 0.4521, 0.0129, 0.9081], ["O", 0.3105, 0.5713, 0.634], ["O", 0.1837, 0.403, 0.8575], ["Sc", 0.5478, 0.1675, 0.9363], ["Sr", 0.008, 0.6977, 0.7721], ["Sr", 0.8721, 0.0275, 0.6659], ["O", 0.9894, 0.9024, 0.6408], ["Sc", 0.6446, 0.671, 0.8846], ["O", 0.0367, 0.7654, 0.6908], ["Sr", 0.2, 0.697, 0.6692], ["O", 0.5038, 0.6655, 0.9111], ["O", 0.0906, 0.1472, 0.6985], ["Sc", 0.1628, 0.1103, 0.9445], ["O", 0.5065, 0.0285, 0.5737], ["Sc", 0.2136, 0.3794, 0.6526], ["O", 0.1069, 0.2298, 0.921], ["O", 0.6246, 0.2087, 0.7394], ["Sc", 0.503, 0.3081, 0.8789], ["O", 0.7913, 0.5301, 0.7443], ["O", 0.676, 0.8558, 0.9665], ["Sc", 0.8751, 0.6935, 0.6586], ["Sc", 0.7756, 0.8948, 0.8412], ["Sc", 0.651, 0.4878, 0.945], ["O", 0.5242, 0.031, 0.9675], ["Sr", 0.0886, 0.1687, 0.8764], ["O", 0.9049, 0.827, 0.746], ["Sr", 0.5432, 0.696, 0.6687], ["O", 0.047, 0.3108, 0.7411], ["O", 0.0105, 0.9901, 0.5739], ["O", 0.6346, 0.2226, 0.6343], ["O", 0.3739, 0.2183, 0.5724], ["Sc", 0.5262, 0.0385, 0.6557], ["O", 0.0053, 0.2641, 0.6415], ["Sr", 0.394, 0.4657, 0.5962], ["Sr", 0.2202, 0.9222, 0.8862], ["Sr", 0.3199, 0.4637, 0.9373], ["O", 0.9899, 0.0111, 0.9684], ["Sr", 0.5499, 0.3587, 0.7163], ["O", 0.8296, 0.6597, 0.9667], ["Sr", 0.1316, 0.6184, 0.6029], ["O", 0.1726, 0.3437, 0.5724], ["O", 0.7791, 0.7851, 0.6901], ["O", 0.1601, 0.3119, 0.9696], ["Sr", 0.2427, 0.0276, 0.6053], ["O", 0.1156, 0.4485, 0.6866], ["O", 0.3588, 0.5231, 0.7378], ["O", 0.9903, 0.4796, 0.9669], ["O", 0.2075, 0.6612, 0.7554], ["O", 0.7643, 0.1335, 0.6978], ["Sr", 0.7534, 0.5735, 0.8312], ["O", 0.8391, 0.7962, 0.8665], ["Sr", 0.8803, 0.3776, 0.7214], ["O", 0.7624, 0.6037, 0.9129], ["Sr", 0.9273, 0.2425, 0.9493], ["O", 0.3401, 0.6569, 0.5739], ["Sr", 0.5348, 0.3676, 0.653], ["O", 0.3186, 0.6502, 0.9665], ["O", 0.2913, 0.2743, 0.6297], ["Sr", 0.3265, 0.6345, 0.8741], ["Sr", 0.4764, 0.8357, 0.939], ["O", 0.8194, 0.1599, 0.5729], ["O", 0.3418, 0.1729, 0.9669], ["O", 0.9593, 0.4696, 0.5721], ["O", 0.5099, 0.5072, 0.9676], ["Sc", 0.1905, 0.4665, 0.7641], ["Sr", 0.3531, 0.3714, 0.8261], ["O", 0.665, 0.8136, 0.5739], ["Sr", 0.193, 0.0183, 0.6768], ["O", 0.5896, 0.8157, 0.8617], ["Sc", 0.5759, 0.0436, 0.7158], ["O", 0.8671, 0.1087, 0.8494], ["Sr", 0.6595, 0.6881, 0.7703], ["O", 0.5677, 0.4625, 0.7973], ["O", 0.7579, 0.4948, 0.6869], ["O", 0.7812, 0.7926, 0.8092], ["O", 0.5854, 0.8859, 0.7428], ["Sc", 0.1967, 0.3568, 0.7094], ["O", 0.7467, 0.2287, 0.9185], ["Sr", 0.0027, 0.1696, 0.6005], ["Sr", 0.6836, 0.345, 0.7802], ["Sr", 0.8339, 0.7736, 0.6013], ["O", 0.6284, 0.9289, 0.6458], ["O", 0.6807, 0.3184, 0.8632]]}, "definitions": "The barrier for holes is the channel's valence edge less the insulator's, and that for electrons is the insulator's conduction edge less the channel's. By our own rule, the glass's valence edge passes over one filled level for every 20 anions, which in oxides usually puts it 0.2 to 0.7 eV under the highest, and with nitrogen can put it further. Its conduction edge passes over up to as many empty levels that are spread over fewer than ten atoms.", "run_times": ["r²SCAN and HSE06 on the channel's crystal (8 atoms): 8 s on 16 vCPUs (Intel Xeon).", "melt, quench and vibrations of the glass with PET-MAD, 6 runs (101 atoms): 1,729 to 1,789 s each on 4 vCPUs (AMD EPYC).", "r²SCAN relaxation of the glass in the DFT code, 6 runs (101 atoms): 144 to 519 s each on 16 vCPUs (AMD EPYC, Intel Xeon).", "levels of the glass in the DFT code, once with HSE06 and twice with dielectric-dependent PBE0, 6 runs (101 atoms): 299 to 810 s each on 16 vCPUs (AMD EPYC, Intel Xeon).", "melt and quench of the insulator on the channel with PET-MAD, 10 runs (279 atoms): 1,372 to 1,769 s each on 16 vCPUs (AMD EPYC).", "r²SCAN relaxation of the stack in the DFT code, 10 runs (375 atoms): 233 to 799 s each on 16 vCPUs (Intel Xeon)."]}